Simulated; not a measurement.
{"material": "R-3m HgIn(01-12) on Fm-3m Ni(100)", "family": "joints between two conductors", "design": {"substrate": "Ni", "film": "HgIn", "fit": 1}, "method": "One abrupt interface between two stoichiometric slabs in vacuum, at 0 K, with the film strained to the substrate. Indices are on the axes of each space group's standard setting. Each crystal was relaxed beforehand in r²SCAN+rVV10 in VASP. The learned potential PET-MAD ranked its faces and endings, and with D3 chose the arrangement, and but for magnetic metals and some other magnets set the film's thinning and inner displacements and each slab's far face, which DFT holds as they are. r²SCAN+rVV10 in our DFT code (PAW, 480 eV, dipole correction) relaxed up to 6 Å on each side of the interface, and the same atoms of each slab alone, for up to three pairs of endings. The values are those of the pair with the highest work of separation less the cost of its two cuts, which is the potential's less what the bare slabs gain in DFT.", "check_against_measurements": {"summary": "The works were compared with published values for 30 pairs. The 6 pairs of solid elements, whose values rest on estimated surface energies, were 0.27 J/m² off (root mean square), but the 24 of a metal on a carbide, nitride or boride, mostly measured as liquid drops and then raised by 28% (the median by which the solid metals' calculated surface energies exceed their liquids' measured surface tensions), were 1.3 J/m² too high on average, and their differences hardly beat predicting none (1.15 against 1.26 J/m²). The work functions of 41 faces, nearly all of elements, were 0.31 eV off, and 0.11 eV too low on average. Works between other compounds, and the distance, are unchecked. About a fifth of the library was added after this comparison: most of its magnets, ordered alloys and semimetals, every crystal of over 24 atoms, and those with Pr, Nd or a noble gas.", "properties": {"work of separation": {"bar": "missed, with an error in a change of 1.18 J/m², against a bar of 0.45 and 1.44 for predicting no change", "least_change_taken_as_resolved": "1.45 J/m²"}, "contact potential": {"bar": "missed, with an error in a change of 0.41 eV, against a bar of 0.30 and 0.82 for predicting no change", "least_change_taken_as_resolved": "0.45 eV"}}}, "warnings": ["Nothing tests how far the two crystals would react in time, or whether this interface could be grown. Other faces, endings or oxygen contents can give very different values."], "substrate": {"formula": "Ni", "space_group": "Fm-3m", "lattice_lengths_A": [3.469, 3.469, 3.469], "face": "(100)", "cells_in_the_ending": 1, "outer_planes_before_relaxing": "Ni, Ni at 1.7 Å", "bare_work_function_eV": 5.06}, "film": {"formula": "HgIn", "space_group": "R-3m", "lattice_lengths_A": [3.67, 3.67, 12.975], "face": "(01-12)", "cells_in_the_ending": 1, "outer_planes_before_relaxing": "HgIn, HgIn at 2.9 Å", "on_the_relaxed_bare_face": "each element's outermost atom lies at a depth of 0.0 Å for Hg and 0.4 Å for In", "note": "The lattice lengths are the unstrained crystal's, and the bare levels the strained film's.", "bare_work_function_eV": 4.02}, "fit": "2 cells of HgIn(01-12) on 6 of Ni(100), with [01-1-1] along [011], in 36.1 Å² and 62 atoms; the film is strained by +1.9% and +0.3% in the plane and −1.0% along its normal", "values": {"work_of_separation_J_per_m2": 2.84, "shortest_distance_across_A": 2.57, "contact_potential_eV": -1.04}, "standard_errors": {}, "definitions": {"work_of_separation_J_per_m2": "The energy to part the interface into two relaxed slabs, with the film still strained.", "shortest_distance_across_A": "The shortest distance between an atom of the substrate and one of the film.", "contact_potential_eV": "The film's work function less the substrate's, on the bare faces that join."}, "search": ["the learned potential PET-MAD, with D3's dispersion, relaxed 32 placings, and has a work of separation of 3.09 J/m² for this one", "HgIn ends, before relaxing and in one cell of its face, in HgIn, HgIn at 2.9 Å", "in the search, ferromagnetic Ni kept its bulk's structure throughout"], "other_endings": [], "bonding": "shortest distance across 2.57 Å (In–Ni, the film's atom first); contacts within 1.17 times their covalent radii and 0.7 Å of both atoms' shortest: In–Ni 22.2 per nm² at 2.57–2.91 Å, Hg–Ni 16.6 per nm² at 2.59–2.70 Å", "structure": {"cell_A": [[4.906, 0.0, 0.0], [0.0, 7.359, 0.0], [0.0, 0.0, 38.4]], "symbols": "Ni Ni Ni Ni Ni Ni Ni Ni Ni Ni Ni Ni Ni Ni Ni Ni Ni Ni Ni Ni Ni Ni Ni Ni Ni Ni Ni Ni Ni Ni Ni Ni Ni Ni Ni Ni Ni Ni Ni Ni Ni Ni Hg In Hg In Hg In Hg In Hg In Hg In Hg In Hg In Hg In Hg In", "substrate_atoms": 42, "positions_from_the_learned_potential_A": [[0.0, 0.0, 7.31], [1.23, 1.23, 9.05], [0.0, 0.0, 10.78], [1.23, 1.23, 12.52], [0.0, 0.0, 14.25], [1.23, 1.23, 15.99], [0.0, 0.0, 17.72], [0.0, 2.45, 7.31], [1.23, 3.68, 9.05], [0.0, 2.45, 10.78], [1.23, 3.68, 12.52], [0.0, 2.45, 14.25], [1.23, 3.68, 15.99], [0.0, 2.45, 17.72], [0.0, 4.91, 7.31], [1.23, 6.13, 9.05], [0.0, 4.91, 10.78], [1.23, 6.13, 12.52], [0.0, 4.91, 14.25], [1.23, 6.13, 15.99], [0.0, 4.91, 17.72], [2.45, 0.0, 7.31], [3.68, 1.23, 9.05], [2.45, 0.0, 10.78], [3.68, 1.23, 12.52], [2.45, 0.0, 14.25], [3.68, 1.23, 15.99], [2.45, 0.0, 17.72], [2.45, 2.45, 7.31], [3.68, 3.68, 9.05], [2.45, 2.45, 10.78], [3.68, 3.68, 12.52], [2.45, 2.45, 14.25], [3.68, 3.68, 15.99], [2.45, 2.45, 17.72], [2.45, 4.91, 7.31], [3.68, 6.13, 9.05], [2.45, 4.91, 10.78], [3.68, 6.13, 12.52], [2.45, 4.91, 14.25], [3.68, 6.13, 15.99], [2.45, 4.91, 17.72], [0.45, 7.33, 31.09], [2.9, 1.82, 30.79], [1.34, 1.78, 28.17], [3.83, 7.3, 28.1], [2.65, 7.3, 25.38], [0.2, 1.79, 25.38], [3.97, 1.9, 22.6], [1.48, 0.04, 22.78], [1.22, 0.0, 20.0], [3.67, 1.66, 19.77], [0.45, 3.65, 31.09], [2.9, 5.5, 30.79], [1.34, 5.46, 28.17], [3.83, 3.63, 28.1], [2.65, 3.63, 25.38], [0.2, 5.46, 25.38], [3.97, 5.51, 22.61], [1.54, 3.71, 22.59], [1.22, 3.68, 19.77], [3.67, 5.7, 19.77]], "relaxed_positions_A": [[0.0, 0.0, 7.31], [1.23, 1.23, 9.05], [0.0, 0.0, 10.78], [1.23, 1.23, 12.52], [-0.0, -0.0, 14.26], [1.22, 1.22, 16.0], [-0.02, -0.0, 17.74], [0.0, 2.45, 7.31], [1.23, 3.68, 9.05], [0.0, 2.45, 10.78], [1.23, 3.68, 12.52], [-0.0, 2.45, 14.25], [1.22, 3.68, 15.96], [0.0, 2.46, 17.67], [0.0, 4.91, 7.31], [1.23, 6.13, 9.05], [0.0, 4.91, 10.78], [1.23, 6.13, 12.52], [-0.0, 4.91, 14.25], [1.22, 6.14, 16.0], [0.0, 4.9, 17.67], [2.45, 0.0, 7.31], [3.68, 1.23, 9.05], [2.45, 0.0, 10.78], [3.68, 1.23, 12.52], [2.45, -0.0, 14.26], [3.68, 1.22, 16.0], [2.46, -0.0, 17.74], [2.45, 2.45, 7.31], [3.68, 3.68, 9.05], [2.45, 2.45, 10.78], [3.68, 3.68, 12.52], [2.45, 2.45, 14.25], [3.68, 3.68, 15.97], [2.44, 2.46, 17.66], [2.45, 4.91, 7.31], [3.68, 6.13, 9.05], [2.45, 4.91, 10.78], [3.68, 6.13, 12.52], [2.45, 4.91, 14.25], [3.68, 6.14, 16.0], [2.44, 4.9, 17.66], [0.55, 7.31, 31.06], [3.0, 1.8, 30.76], [1.44, 1.76, 28.14], [3.93, 7.28, 28.07], [2.75, 7.28, 25.34], [0.3, 1.76, 25.34], [3.98, 1.89, 22.65], [1.5, 0.02, 22.78], [1.2, 0.0, 20.03], [3.65, 1.67, 19.78], [0.55, 3.63, 31.06], [3.0, 5.48, 30.76], [1.44, 5.44, 28.14], [3.93, 3.6, 28.07], [2.75, 3.6, 25.34], [0.3, 5.44, 25.34], [3.98, 5.51, 22.65], [1.56, 3.7, 22.56], [1.21, 3.68, 19.74], [3.65, 5.69, 19.78]], "largest_force_eV_per_A": 0.019}, "run_times": ["structure search with the learned potential PET-MAD and D3 (62 atoms): 68 s on 16 vCPUs (AMD EPYC).", "r²SCAN+rVV10 relaxation of a slab in our DFT code, 3 runs (20 to 62 atoms): 25 to 473 s each on 16 vCPUs (AMD EPYC).", "r²SCAN+rVV10 single point of a slab in our DFT code, 3 runs (20 to 62 atoms): 27 to 380 s each on 16 vCPUs (AMD EPYC)."]}